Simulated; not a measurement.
{"formula": "Cu2IrO5", "space_group": "C2/c", "property": "surface energy and work function", "of": {"face": "(2 0 -1)", "terminations": ["O, with O at 0.16 Å and Cu at 0.89 Å beneath it as cut", "2 O, with O at 0.12 Å and Cu at 0.92 Å beneath it as cut"]}, "method": {"name": "r²SCAN on a slab", "program": "dft", "known_error": "In our r²SCAN tests on four faces of Fe and Ni, work functions were 0.25 to 1.0 eV too low, and Fe's mean surface energy matched measurement; other magnets' are untested."}, "notes": ["The slab was started in the crystal's magnetic order, and no other was tried at the face.", "The surface stress is rough: in our test on one face of a metal, it went from 0.8 to 1.9 N/m with the mesh and the thickness.", "The moments are sizes, for each element's outermost atoms, however deep those lie. Each is within a sphere whose radius is about 0.4 of its atom's shortest bond, so a change in that bond at the face changes the value by that alone.", "The cut parts a slightly buckled plane of atoms, and a face that ends in the whole plane can have very different values.", "The cut breaks 13.8 Cu–O (1.87 to 2.36 Å) and 2.8 Ir–O (1.97 Å) bonds per nm², for the two new faces together.", "The slab's two sides differ, so its energy and stress are their means, and any pair of numbers is in the order of the terminations.", "The slab is bare and stoichiometric. A learned potential (PET-OMat) chose its cut and starting positions, from which r²SCAN relaxed it, with its middle held. A reconstruction may have been missed, and no other thickness was tried.", "The values leave out spin–orbit coupling.", "The remaining notes are on the crystal's structure and ground state.", "r²SCAN binds monovalent Cu in oxides too weakly against divalent Cu and the metal, by about 0.1 eV for each Cu atom in our test against measurement. So it makes Cu₂O unstable against CuO and Cu, though the real one is stable.", "Without a U, r²SCAN can turn an insulating oxide or halide with moments into a metal.", "r²SCAN can give a metal moments that are too large, or that the real one lacks, and can choose the wrong order."], "caution": "The crystal's structure or ground state is in some doubt; see the notes after the results.", "values": {"mean_surface_energy_J_per_m2": 0.93, "work_function_eV": [5.92, 6.87], "mean_tensile_surface_stress_averaged_over_directions_N_per_m": -0.1, "outer_atoms_move_out_from_slab_middle_A": [{"O": 0.01}, {"O": -0.27}], "moment_within_spheres_of_topmost_atoms_μB": [{"Cu": 0.38}, {"Cu": 0.4}], "their_moment_within_spheres_in_the_crystal_μB": [{"Cu": 0.51}, {"Cu": 0.67}]}, "structure": {"cell": {"a": 9.669, "b": 5.281, "c": 6.977, "beta": 111.84}, "sites": [["Cu", "8f", 0.1281, 0.4767, 0.2183], ["Ir", "4a", 0, 0, 0], ["O", "4e", 0, 0.8306, 0.25], ["O", "8f", 0.0781, 0.3366, 0.4507], ["O", "8f", 0.1899, 0.1389, 0.1454]], "relaxed_in": "r²SCAN", "starting_structure": "a calculated one from the Alexandria database", "slab": {"atoms": 96, "thickness_A": 13.7, "surface_cell": {"a": 7.33, "b": 10.49, "gamma": 70.1}}}, "ground_state": {"method": "r²SCAN", "program": "dft", "energy_above_hull_meV_per_atom": 70, "magnetic_order": "antiferromagnetic"}, "notes_on_the_results": {"notes": ["Another cut of this face gives 0.92 J/m², as the mean of its two sides.", "The remaining notes are on the crystal's structure and ground state.", "In its magnetic order, a distortion strains the crystal by up to 1.0% and shifts atoms by up to 0.05 Å, which is averaged out in the structure that is given."]}, "run_times": {"this_property": ["The learned potential PET-OMat, first guess at the structure, which DFT may not use (32 atoms): 8 s on 4 vCPUs (Intel Xeon).", "The learned potential PET-OMat, screening and relaxations of candidate slabs, 6 runs: from 10 s (at most 96 atoms) to 10 min (at most 96 atoms, 8 faces) on 16 vCPUs, summing to 28 min.", "r²SCAN relaxation in a fixed cell, 4 runs (spin-polarised, cell with vacuum): from 7.0 min (96 atoms, 24 k-points, 6 steps) to 33 min (128 atoms, 16 k-points, 12 steps) on 16 vCPUs (AMD EPYC), summing to 70 min.", "r²SCAN single point, 6 runs (spin-polarised): from 2.4 min (32 atoms, 660 k-points) to 18 min (128 atoms, 30 k-points, cell with vacuum) on 16 vCPUs (AMD EPYC), summing to 63 min.", "r²SCAN single point (32 atoms, 720 k-points, spin-polarised): 9 s on one H100 GPU.", "Together these used 43 vCPU-hours and 9 s of an H100.", "These runs were for 4 cuts of its faces together."]}}